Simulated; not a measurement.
{"formula": "MnFe5", "space_group": "Cmmm", "property": "magnetic ground state among collinear orders", "method": {"name": "r²SCAN", "program": "dft", "known_error": "On metals of V to Ni other than oxides and halides in our tests, it told rightly whether a magnet has a net moment or is an antiferromagnet in 82 of 96, made strong magnets' net moments 14% too large on average, and gave moments to 13 of 22 that have no magnetic order. Its competing phases and elements may have used any of our builds. Put on one zero, their energies agreed within 0.13 meV per atom in nine of ten, but about one magnetic run in fifty ended in another state."}, "notes": ["The moments are spins alone, and a site's is that within a sphere whose radius is about 0.4 of its atom's shortest bond.", "A label such as Fe1 counts that element's sites, in the structure's order.", "Moments that are too large can reverse the polarisation's sign, as they do in iron.", "r²SCAN puts the magnetic metals Cr, Fe and Co too low in energy beside many of their compounds, so one that has been made can seem unstable, most of all where that element is among its competing phases.", "In our tests r²SCAN made most magnetic metals' net moments too large, a few by over half. A weak moment can be several times too large, and even a large one may not be real."], "caution": "Some of these results are doubtful; see the notes after them.", "values": {"magnetic_order": "ferromagnetic", "kind_of_order_is_decided_in_this_method": true, "net_moment_μB_per_formula_unit": 16.98, "magnetisation_T": 2.69, "site_moments_μB": {"Mn": 3.41, "Fe1": 2.84, "Fe2": 2.81, "Fe3": 2.94}, "spin_polarisation_at_fermi_level_percent": -65, "list_of_orders": [{"order": "parallel spins", "energy_meV_per_magnetic_atom": 0}, {"order": "Fe opposed to Mn (spins opposed in none of the Fe1–Fe2 pairs at 2.48 Å, none of the Fe2–Fe3 pairs at 2.49 Å and all of the Fe1–Mn pairs at 2.52 Å)", "energy_meV_per_magnetic_atom": 32}, {"order": "spins opposed in none of the Fe1–Fe2 pairs at 2.48 Å, all of the Fe2–Fe3 pairs at 2.49 Å and none of the Fe1–Mn pairs at 2.52 Å", "energy_meV_per_magnetic_atom": 80}, {"order": "spins opposed in all of the Fe1–Fe2 pairs at 2.48 Å, none of the Fe2–Fe3 pairs at 2.49 Å and none of the Fe1–Mn pairs at 2.52 Å", "energy_meV_per_magnetic_atom": 104}]}, "structure": {"cell": {"a": 4.102, "b": 12.283, "c": 2.924}, "sites": [["Mn", "2a", 0, 0, 0], ["Fe", "2c", 0.5, 0, 0.5], ["Fe", "4i", 0, 0.3372, 0], ["Fe", "4j", 0, 0.173, 0.5]], "relaxed_in": "r²SCAN", "starting_structure": "a calculated one from the Alexandria database"}, "ground_state": {"method": "r²SCAN", "program": "dft", "energy_above_hull_meV_per_atom": 84}, "notes_on_the_results": {"notes": ["By their coarse meshes of k-points, the list's energies can be several meV off.", "The polarisation is averaged over about 0.1 eV, and is negative since it favours the minority spin.", "This is the lowest state found from 59 collinear starts. The list's distances and energies, per Mn or Fe atom, are from rougher runs with fewer k-points, on one structure close to the final one. With the two compared states relaxed and with the full k-points, the best other state lies 23 meV per Mn or Fe atom higher. The list leaves out further states, from +128 up.", "The best other state has relaxed into a structure that differs from the ground state's by a strain of up to 4.4%. A start with parallel spins that is relaxed from there reaches no clearly lower form."]}}